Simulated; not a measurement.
{"formula": "BaV6O11", "space_group": "P6_3/mmc", "property": "the elastic constants, and the bulk, shear and Young's moduli", "method": {"name": "small strains, starting from the crystal as relaxed in r²SCAN", "program": "our DFT code", "run_in": "r²SCAN", "as_run": ["Our DFT code strained the relaxed crystal, in r²SCAN."], "in_general": "The cell is strained slightly along each independent direction, its atoms are relaxed, and the elastic constants are read from the stresses, in the ground state's own method and magnetic order. The moduli are Hill's means for a dense polycrystal at 0 K. They say how a perfect crystal gives at first, and nothing of when it yields or breaks. Our DFT code, VASP or ABINIT gives the forces and stresses, and our own scripts fit the constants to them. Outside our DFT code they also relax the atoms, and they correct VASP's stress for its cutoff.", "caveats": ["The ground state's runs didn't search the filling of the open d or f shell, so a state of lower energy, perhaps with a gap, may have been missed."]}, "notes": ["Our DFT code strained the relaxed crystal, in r²SCAN."], "values": {"bulk_modulus_in_GPa": 202, "shear_modulus_in_GPa": 94, "Young's_modulus_in_GPa": 245}, "structure": {"cell": {"a": 5.802, "c": 13.227}, "sites": [["Ba", "2c", "1/3", "2/3", 0.25], ["V", "2d", "1/3", "2/3", 0.75], ["V", "4e", 0, 0, 0.1471], ["V", "6g", 0.5, 0, 0], ["O", "4f", "1/3", "2/3", 0.5856], ["O", "6h", 0.8502, 0.7004, 0.25], ["O", "12k", 0.1705, 0.341, 0.0789]], "relaxed_in": "r²SCAN", "starting_structure": "a calculated one from the Materials Project"}, "notes_on_the_results": {"notes": ["Elastic constants in GPa (atoms relaxed under strains of about 2%, x along a and y in the plane of a and b): C₁₁ = 351, C₁₂ = 172, C₁₃ = 125, C₃₃ = 291, C₄₄ = 96.9.", "A polycrystal, by Hill's mean: bulk modulus 202 GPa, shear modulus 94.4 GPa, Young's modulus 245 GPa, Poisson's ratio 0.30."]}, "run_times": {"this_calculation": ["Our DFT code, r²SCAN relaxation in a fixed cell for the elastic constants, 5 runs (36 atoms, 720 k-points, spin-polarised): from 2.4 min (3 steps) to 30 min (7 steps) on 16 vCPUs (AMD EPYC), summing to 80 min."]}}